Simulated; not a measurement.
{"formula": "Rb3YF6", "space_group": "Fm-3m", "property": "phonon spectrum", "method": {"name": "harmonic phonons by finite displacements in r²SCAN", "program": "Our DFT code for the forces and phonopy 4.13 for the interpolation, with our own scripts for the force constants and sums", "known_error": "In our tests of r²SCAN, 11 of 136 crystals with a measured structure had an imaginary mode, and in 7 crystals whose lowest mode was at 20i to 73i cm⁻¹, VASP's lay within 9 cm⁻¹ of it."}, "notes": ["The force constants are from frozen waves at 8 distinct wavevectors, on a superlattice that is at least 27 Å across.", "The LO–TO splitting is from Born charges and ε∞ found by perturbation theory in our DFT code with r²SCAN.", "The zone's boundary is listed only where a wave doubles the cell.", "The dispersion's lines are in the reciprocal axes of the conventional cell, and run from Γ up to the wave that doubles the primitive cell. At ζ = 0 the longitudinal modes have their shift for that direction.", "A negative frequency is an imaginary one.", "The remaining notes are on the crystal's structure and ground state.", "The gap of a halide in r²SCAN is typically 25 to 35% too narrow, by our tests."], "caution": "Some of these results are doubtful; see the notes after them.", "values": {"has_imaginary_modes": true, "most_imaginary_frequency_cm-1": -100, "most_imaginary_at": "Γ", "highest_frequency_cm-1": 505, "optical_frequencies_at_gamma_cm-1": [-100, -100, -100, -52, -52, -52, -35, -35, -35, -23, -23, -23, 111, 111, 111, 173, 173, 173, 188, 188, 188, 413, 413, 424, 424, 424, 505], "frequencies_at_zone_boundary_cm-1": {"X": [-99, -78, -78, -60, -60, -27, -27, -12, 15, 15, 40, 54, 65, 74, 74, 107, 107, 117, 140, 140, 186, 196, 196, 223, 413, 426, 426, 433, 449, 500], "L": [-93, -89, -89, -52, -52, -43, -22, -22, -15, -15, 15, 38, 82, 82, 94, 117, 117, 120, 156, 156, 179, 179, 184, 204, 412, 412, 425, 425, 489, 500]}, "dispersion_cm-1": {"(ζ, 0, 0)": {"ζ = 0": [-100, -100, -100, -52, -52, -35, -35, -35, -23, -23, -23, 0, 0, 0, 67, 111, 111, 144, 173, 173, 173, 188, 188, 197, 413, 413, 424, 424, 487, 505], "ζ = 1/2": [-100, -91, -91, -55, -55, -37, -37, -25, -9, -9, 23, 50, 50, 54, 91, 108, 108, 121, 158, 158, 179, 194, 194, 203, 413, 416, 425, 425, 477, 502], "ζ = 1": [-99, -78, -78, -60, -60, -27, -27, -12, 15, 15, 40, 54, 65, 74, 74, 107, 107, 117, 140, 140, 186, 196, 196, 223, 413, 426, 426, 433, 449, 500]}, "(ζ, ζ, 0)": {"ζ = 0": [-100, -100, -100, -52, -52, -35, -35, -35, -23, -23, -23, 0, 0, 0, 67, 111, 111, 144, 173, 173, 173, 188, 188, 197, 413, 413, 424, 424, 487, 505], "ζ = 1/2": [-92, -91, -89, -52, -44, -44, -38, -32, -15, -5, 38, 50, 65, 76, 88, 108, 118, 120, 157, 162, 164, 179, 202, 206, 412, 415, 425, 427, 480, 500], "ζ = 1": [-99, -78, -78, -60, -60, -27, -27, -12, 15, 15, 40, 54, 65, 74, 74, 107, 107, 117, 140, 140, 186, 196, 196, 223, 413, 426, 426, 433, 449, 500]}, "(ζ, ζ, ζ)": {"ζ = 0": [-100, -100, -100, -52, -52, -35, -35, -35, -23, -23, -23, 0, 0, 0, 67, 111, 111, 144, 173, 173, 173, 188, 188, 197, 413, 413, 424, 424, 487, 505], "ζ = 1/4": [-97, -95, -95, -51, -51, -38, -38, -33, -28, 16, 16, 42, 53, 53, 71, 115, 115, 135, 164, 164, 178, 185, 185, 200, 413, 413, 425, 425, 488, 503], "ζ = 1/2": [-93, -89, -89, -52, -52, -43, -22, -22, -15, -15, 15, 38, 82, 82, 94, 117, 117, 120, 156, 156, 179, 179, 184, 204, 412, 412, 425, 425, 489, 500]}}, "density_of_states": {"bin_width_cm-1": 40, "percent_of_modes": [8, 11, 10, 7, 10, 5, 0, 0, 0, 0, 13, 2, 5], "percent_imaginary": 28.8}, "mean_frequency_cm-1": null, "zero_point_energy_meV_per_atom": null, "vibrational_entropy_J_per_K_mol_atoms": null, "isochoric_heat_capacity_J_per_K_mol_atoms": null}, "structure": {"cell": {"a": 9.566}, "sites": [["Rb", "4a", 0, 0, 0], ["Rb", "8c", 0.25, 0.25, 0.25], ["Y", "4b", 0.5, 0.5, 0.5], ["F", "24e", 0.2745, 0, 0]], "relaxed_in": "r²SCAN", "starting_structure": "a calculated one from the Materials Cloud three-dimensional crystals database, as copied in the data set Massive Atomic Diversity"}, "ground_state": {"method": "r²SCAN", "program": "our DFT code", "energy_above_hull_meV_per_atom": 66, "magnetic_order": "none"}, "notes_on_the_results": {"notes": ["There are imaginary modes at 8 of the 8 wavevectors that were calculated. The lowest calculated mode is 100i cm⁻¹ at Γ. It has 100% of its kinetic energy on F. F moves furthest. So the crystal would distort at 0 K, unless zero-point motion prevents it. Heat can make such a structure stable, which harmonic phonons can't show.", "The optical frequencies at Γ are without the shift of the longitudinal modes, which takes none above the highest.", "The sums over the modes don't count as values, since they need every mode to be real. With every imaginary mode, which is 28.8% of all, taken as a real one of the same size, the sums over the zone give a mean frequency of 163 cm⁻¹, a zero-point energy of 30.2 meV per atom, and at 298 K an entropy of 43.6 and a heat capacity of 23.0 J/(K·mol of atoms). The lowest gap in the spectrum runs from 94 to 107 cm⁻¹.", "The remaining notes are on the crystal's structure and ground state.", "Another structure of this formula, one built by analogy with a form of K₃YF₆, in space group P2_1/c, lies 57 meV per atom below the crystal."]}, "run_times": {"this_property": ["Our DFT code, r²SCAN single point, 13 runs: from 7 s (10 atoms, 4×4×4 k-mesh) to 29 s (20 atoms, 32 k-points) on 4 vCPUs, summing to 3.9 min.", "Our DFT code, r²SCAN single point, 25 runs (40 atoms, 16 k-points): 10 to 28 s each on 16 vCPUs, summing to 5.9 min.", "Our DFT code, r²SCAN DFPT permittivity and Born charges with their ground state (10 atoms, 4×4×4 k-mesh, further k-points of its own for the field's response): 19 s on 4 vCPUs (Intel Xeon).", "phonopy, phonon spectrum and thermal properties from given force constants (10 atoms): 4 s on 4 vCPUs (AMD EPYC).", "phonopy, phonon density of states from given force constants (10 atoms): 3 s on 4 vCPUs (AMD EPYC).", "phonopy, phonon dispersion from given force constants (10 atoms): 3 s on 4 vCPUs (AMD EPYC).", "Together these used 1.9 vCPU-hours."]}}